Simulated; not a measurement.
{"material": "amorphous SiO₂/largely crystalline HfO₂ with an oxide layer of 75% Sc and 25% Ti", "family": "dipole layers between amorphous silica and largely crystalline hafnia", "design": {"dopant": "Ti", "codopant": "Sc", "share": 75}, "added_cations_1e14_per_cm2": {"Sc": 5.44, "Ti": 1.81}, "method": "Learned potentials made this structure. NEP89 quenched the two films, and PET-MAD relaxed them, and then, with every mass set to 25 u, melted the middle of the stack at 5000 K, held it at 3200 K for 4.5 ps, cooled it to 1400 K in 9 ps and then to 100 K, and relaxed it. r²SCAN at 500 eV (PAW, Γ point, dipole correction) then relaxed it for up to 12 steps, towards 0.12 eV/Å. Atoms tagged 0 stayed where the potentials put them, and those tagged 2 moved as one body. The undoped stacks' and crystalline oxides' values were calculated beforehand in the DFT code, with the same PAW files. A threshold shift is the vacuum step of a blank, which is the same stack with a layer of HfO₂, less this stack's.", "check_against_measurements": "This method missed its check: for six elements, differences between mean shifts were 0.32 V off, where 0.25 was allowed and predicting no change gives 0.44. That supports a large change's direction, and not its size. The other quantities are unchecked. Measured with Sc alone, in other stacks: −0.05 V for a whole film of its oxide, with fixed charge taken out (Adachi et al., ECS Transactions 11(4), 157, 2007). Measured with Ti alone, in other stacks: about +0.25 V for 1 nm of its oxide (Maeng et al., Applied Physics Letters 96, 082905, 2010).", "limits": "There is no silicon channel, gate metal or fixed charge, and the layer was put at the interface by hand. The potentials have no explicit long-range electrostatics. PET-MAD's energies favour large dipoles more than r²SCAN's do, so it probably exaggerates differences between layers. The slab's free faces can set its gap. The melt's height is fixed by an assumed volume for each oxide, which the added thickness mostly repeats.", "note": "This is one small glass. Its step scatters from glass to glass by 0.6 to 1.2 V, depending on the layer, so only the mean of many is a prediction. A state's shares are as the DFT code divides it among the atoms, and another division would give other shares.", "zero_of_the_shifts": "The blank only adds HfO₂ to HfO₂, which should shift nothing, yet its vacuum step lies 0.26 ± 0.05 V from that of the stack with no layer, for an unknown cause. So the zero of these shifts is unsure by about that much, and those from the blank were mostly more negative than the measured ones. This layer's mean shift is negative from the blank and positive from the stack with no layer, so the calculation doesn't show which way it moves a threshold.", "threshold_shift_of_all_cells_V": {"mean": -0.134, "standard_error": 0.06, "cells": 128, "mean_from_the_stack_with_no_layer": 0.131}, "r2SCAN": {"vacuum_step_hafnia_less_silica_eV": -2.007, "slab_gap_eV": 3.798, "highest_filled_state_shares": {"O": 0.95, "Si": 0.03, "Hf": 0.01, "Ti": 0.0, "Sc": 0.02}, "lowest_empty_state_shares": {"O": 0.21, "Si": 0.01, "Hf": 0.02, "Ti": 0.71, "Sc": 0.05}, "threshold_shift_V": 0.668, "largest_force_left_eV_per_angstrom": 0.043, "dopants": {"Sc": {"effective_coordination_number": 4.84, "oxygen_bond_angstrom": 2.082, "share_of_its_oxygens_on_Si": 0.57, "share_of_its_oxygens_on_Hf": 0.39}, "Ti": {"effective_coordination_number": 4.48, "oxygen_bond_angstrom": 1.893, "share_of_its_oxygens_on_Si": 0.22, "share_of_its_oxygens_on_Hf": 0.44}}, "Si_O_Si_bridges": 40, "oxygens_on_one_Si": 16, "O_O_bonds": 0}, "structure_from_the_learned_potentials": {"cell_angstrom": [10.5, 10.5, 29.0], "elements": "O Si O O O O Si O O O Si O O O Si O O Si O Si O Si O O O Si O Si Si O Si Si O O O O Si O O O O O Si O O O O O Si Si Si Si O O O O O O O O Si O O Si Si Si O O Si O Si O Hf O O O Hf Hf Hf O O O Hf Hf O O O Hf Hf O O Hf O O O O Hf O O Hf Hf Hf O O O O O O Hf O Hf O O O O O Hf O Hf Hf O Hf O Hf O O O O O O Hf O Hf O O O O O Hf Hf O O O O Ti Sc O Sc Sc O Sc Sc O O O Sc O O O O O O O Ti O", "tags": "101011110110010110111010100010111101110000100001001010100100000101101100222222211122122112121111122112221122211121212121212121212211221212111211111111111111111111111", "positions_angstrom": [[2.947, 9.578, 16.066], [9.276, 6.598, 8.952], [1.37, 10.138, 10.413], [2.996, 5.014, 5.235], [5.588, 1.303, 13.063], [6.988, 8.147, 12.795], [9.594, 5.749, 11.648], [10.326, 10.382, 12.553], [1.563, 6.036, 6.966], [8.699, 6.4, 10.45], [0.007, 0.305, 11.014], [9.256, 2.443, 7.52], [2.486, 1.594, 8.96], [8.058, 0.222, 13.852], [8.118, 1.306, 7.409], [9.165, 10.397, 10.169], [3.488, 5.859, 11.85], [5.619, 5.34, 8.506], [3.593, 0.865, 11.256], [2.763, 0.34, 9.957], [6.897, 9.662, 16.85], [3.418, 9.474, 7.489], [3.681, 3.432, 12.953], [8.483, 7.932, 8.434], [4.349, 4.92, 15.153], [4.455, 5.193, 5.938], [5.246, 6.572, 5.576], [1.819, 4.564, 6.303], [2.966, 8.137, 16.804], [4.248, 5.209, 7.596], [4.227, 0.483, 12.685], [0.546, 3.404, 10.44], [7.394, 2.767, 13.847], [9.822, 4.24, 11.097], [0.328, 7.123, 8.899], [6.559, 9.849, 10.696], [7.258, 1.34, 13.054], [1.886, 3.936, 11.142], [0.644, 3.569, 8.807], [4.739, 2.2, 7.652], [10.146, 8.079, 6.525], [4.772, 8.794, 6.914], [5.966, 8.72, 11.727], [6.522, 4.073, 7.987], [7.016, 1.912, 6.375], [3.622, 9.763, 9.092], [6.17, 6.789, 8.034], [7.644, 1.552, 11.498], [5.922, 2.996, 6.896], [5.887, 7.631, 6.661], [7.649, 0.498, 10.244], [8.675, 8.676, 7.008], [3.19, 0.428, 13.93], [8.685, 10.321, 7.057], [8.898, 8.288, 14.981], [0.257, 4.085, 6.2], [2.465, 3.141, 6.824], [5.311, 7.477, 10.944], [2.119, 8.528, 7.342], [7.323, 1.287, 8.823], [10.026, 3.853, 7.653], [3.101, 0.407, 6.756], [5.366, 3.873, 5.636], [5.045, 5.948, 11.414], [0.922, 7.451, 7.405], [7.95, 3.392, 15.297], [5.915, 5.392, 12.683], [9.201, 5.213, 8.053], [2.663, 4.561, 12.41], [5.365, 5.108, 10.067], [3.167, 1.871, 7.504], [7.318, 8.254, 6.171], [9.825, 2.608, 22.235], [8.47, 9.611, 23.696], [3.22, 6.107, 23.705], [8.47, 6.107, 23.697], [9.838, 6.106, 22.228], [7.169, 4.355, 23.334], [9.838, 9.608, 22.227], [9.67, 6.167, 19.789], [2.034, 3.038, 19.443], [4.411, 9.744, 20.09], [1.923, 7.857, 23.335], [7.175, 7.858, 23.327], [7.579, 2.476, 16.579], [8.412, 0.871, 21.745], [6.02, 2.609, 23.763], [0.038, 2.21, 16.606], [8.404, 7.918, 19.619], [3.162, 4.35, 21.754], [6.722, 1.185, 18.859], [1.915, 0.859, 23.342], [9.555, 3.382, 15.307], [1.927, 9.566, 19.736], [1.832, 5.822, 19.663], [4.798, 2.262, 15.728], [5.847, 9.567, 18.566], [0.768, 2.608, 23.765], [5.691, 4.355, 21.95], [3.671, 4.413, 19.389], [2.418, 4.843, 15.695], [4.586, 6.108, 22.233], [0.442, 4.355, 21.952], [6.03, 6.113, 23.755], [9.676, 0.887, 18.039], [9.686, 2.603, 20.148], [3.174, 7.86, 21.751], [5.69, 0.862, 21.951], [4.574, 2.609, 22.242], [0.731, 5.994, 15.87], [3.122, 0.919, 19.529], [4.362, 6.21, 20.111], [6.031, 9.606, 23.757], [10.462, 0.525, 15.462], [5.701, 7.859, 21.939], [8.498, 6.25, 16.84], [7.168, 0.86, 23.334], [1.599, 7.932, 17.742], [4.585, 9.609, 22.235], [0.498, 9.784, 18.359], [3.211, 2.61, 23.723], [2.88, 7.602, 19.68], [8.412, 4.348, 21.746], [0.452, 4.17, 19.708], [0.778, 6.111, 23.759], [10.451, 4.173, 17.81], [3.219, 9.61, 23.707], [4.37, 0.757, 17.866], [0.442, 0.862, 21.952], [3.161, 0.871, 21.756], [5.814, 2.325, 17.489], [0.416, 6.591, 11.977], [1.917, 4.355, 23.341], [8.462, 2.609, 23.714], [6.832, 7.641, 18.444], [0.452, 7.858, 21.942], [9.514, 8.32, 17.902], [8.425, 7.86, 21.741], [8.477, 0.892, 19.668], [10.229, 6.273, 17.547], [9.762, 9.666, 20.059], [0.778, 9.605, 23.758], [5.46, 4.164, 18.127], [1.744, 0.849, 17.805], [9.739, 9.898, 14.222], [7.159, 6.513, 13.861], [7.302, 9.605, 19.952], [5.379, 5.669, 16.647], [3.151, 1.139, 16.047], [0.245, 1.886, 10.849], [0.221, 6.66, 13.939], [2.816, 8.848, 14.146], [8.903, 5.778, 13.154], [3.261, 5.208, 17.517], [4.111, 8.072, 17.981], [5.294, 3.592, 14.009], [4.641, 9.372, 12.58], [4.391, 2.531, 20.046], [6.919, 4.664, 15.273], [1.78, 5.087, 13.701], [6.302, 7.222, 15.641], [0.921, 8.564, 14.117], [1.881, 2.86, 15.984], [7.713, 8.065, 16.467], [3.142, 7.194, 15.513]]}, "structure_after_r2SCAN": {"cell_angstrom": [10.5, 10.5, 29.0], "elements": "O Si O O O O Si O O O Si O O O Si O O Si O Si O Si O O O Si O Si Si O Si Si O O O O Si O O O O O Si O O O O O Si Si Si Si O O O O O O O O Si O O Si Si Si O O Si O Si O Hf O O O Hf Hf Hf O O O Hf Hf O O O Hf Hf O O Hf O O O O Hf O O Hf Hf Hf O O O O O O Hf O Hf O O O O O Hf O Hf Hf O Hf O Hf O O O O O O Hf O Hf O O O O O Hf Hf O O O O Ti Sc O Sc Sc O Sc Sc O O O Sc O O O O O O O Ti O", "tags": "101011110110010110111010100010111101110000100001001010100100000101101100222222211122122112121111122112221122211121212121212121212211221212111211111111111111111111111", "positions_angstrom": [[3.045, 9.824, 15.985], [9.276, 6.598, 8.952], [1.449, 10.166, 10.462], [2.996, 5.014, 5.235], [5.746, 1.456, 12.97], [7.116, 8.299, 12.743], [9.681, 5.812, 11.612], [10.316, 10.444, 12.48], [1.563, 6.036, 6.966], [8.708, 6.404, 10.45], [0.072, 0.365, 10.96], [9.256, 2.443, 7.52], [2.486, 1.594, 8.96], [8.183, 0.435, 13.908], [8.118, 1.306, 7.409], [9.26, 10.465, 10.071], [3.565, 5.984, 11.78], [5.619, 5.34, 8.506], [3.711, 0.952, 11.185], [2.82, 0.366, 9.955], [7.104, 9.911, 16.678], [3.418, 9.474, 7.489], [3.815, 3.558, 12.849], [8.483, 7.932, 8.434], [4.477, 5.136, 14.999], [4.455, 5.193, 5.938], [5.246, 6.572, 5.576], [1.819, 4.564, 6.303], [3.17, 8.375, 16.685], [4.248, 5.209, 7.596], [4.383, 0.649, 12.609], [0.612, 3.456, 10.436], [7.534, 2.97, 13.732], [9.905, 4.287, 11.123], [0.328, 7.123, 8.899], [6.633, 9.953, 10.668], [7.411, 1.501, 13.018], [1.972, 4.016, 11.074], [0.644, 3.569, 8.807], [4.739, 2.2, 7.652], [10.146, 8.079, 6.525], [4.772, 8.794, 6.914], [6.059, 8.832, 11.697], [6.522, 4.073, 7.987], [7.016, 1.912, 6.375], [3.622, 9.763, 9.092], [6.17, 6.789, 8.034], [7.829, 1.617, 11.463], [5.922, 2.996, 6.896], [5.887, 7.631, 6.661], [7.746, 0.558, 10.225], [8.675, 8.676, 7.008], [3.359, 0.65, 13.86], [8.685, 10.321, 7.057], [9.092, 8.46, 14.874], [0.257, 4.085, 6.2], [2.465, 3.141, 6.824], [5.392, 7.599, 10.913], [2.119, 8.528, 7.342], [7.323, 1.287, 8.823], [10.026, 3.853, 7.653], [3.101, 0.407, 6.756], [5.366, 3.873, 5.636], [5.122, 6.072, 11.371], [0.922, 7.451, 7.405], [8.12, 3.625, 15.155], [6.024, 5.551, 12.625], [9.201, 5.213, 8.053], [2.765, 4.666, 12.317], [5.409, 5.159, 10.072], [3.167, 1.871, 7.504], [7.318, 8.254, 6.171], [10.144, 2.914, 22.058], [8.789, 9.918, 23.519], [3.538, 6.414, 23.528], [8.789, 6.414, 23.52], [10.157, 6.413, 22.051], [7.488, 4.662, 23.158], [10.157, 9.916, 22.05], [9.957, 6.462, 19.621], [2.314, 3.32, 19.316], [4.699, 10.036, 19.936], [2.242, 8.164, 23.158], [7.494, 8.165, 23.15], [7.783, 2.726, 16.457], [8.73, 1.178, 21.568], [6.339, 2.916, 23.586], [0.228, 2.458, 16.431], [8.687, 8.216, 19.452], [3.481, 4.657, 21.577], [6.991, 1.444, 18.697], [2.234, 1.166, 23.166], [9.728, 3.614, 15.138], [2.214, 9.85, 19.547], [2.121, 6.095, 19.562], [5.003, 2.517, 15.62], [6.119, 9.867, 18.43], [1.087, 2.914, 23.588], [6.01, 4.662, 21.774], [3.936, 4.708, 19.25], [2.565, 5.06, 15.57], [4.905, 6.415, 22.056], [0.761, 4.662, 21.775], [6.349, 6.42, 23.578], [9.922, 1.155, 17.873], [9.983, 2.892, 19.975], [3.493, 8.167, 21.574], [6.008, 1.168, 21.774], [4.892, 2.916, 22.065], [0.929, 6.279, 15.717], [3.378, 1.216, 19.367], [4.654, 6.509, 19.936], [6.35, 9.913, 23.58], [10.694, 0.722, 15.367], [6.02, 8.166, 21.762], [8.678, 6.489, 16.74], [7.487, 1.167, 23.157], [1.822, 8.139, 17.635], [4.904, 9.916, 22.058], [0.776, 10.062, 18.172], [3.53, 2.917, 23.546], [3.144, 7.876, 19.533], [8.731, 4.656, 21.569], [0.728, 4.462, 19.528], [1.097, 6.418, 23.582], [10.732, 4.448, 17.634], [3.538, 9.918, 23.53], [4.614, 1.004, 17.716], [0.761, 1.169, 21.775], [3.48, 1.178, 21.579], [6.025, 2.598, 17.377], [0.5, 6.688, 11.837], [2.236, 4.662, 23.164], [8.781, 2.916, 23.537], [7.082, 7.944, 18.322], [0.771, 8.165, 21.765], [9.752, 8.608, 17.729], [8.744, 8.167, 21.564], [8.758, 1.182, 19.498], [10.428, 6.551, 17.382], [10.068, 9.966, 19.883], [1.097, 9.912, 23.581], [5.678, 4.453, 17.96], [1.984, 1.172, 17.688], [9.871, 10.075, 14.182], [7.304, 6.656, 13.785], [7.609, 9.903, 19.79], [5.493, 5.907, 16.489], [3.355, 1.386, 15.917], [0.341, 1.941, 10.872], [0.382, 6.87, 13.79], [2.972, 9.076, 14.055], [9.048, 5.908, 13.133], [3.455, 5.47, 17.376], [4.345, 8.335, 17.823], [5.435, 3.78, 13.889], [4.762, 9.52, 12.557], [4.693, 2.817, 19.855], [7.07, 4.881, 15.159], [1.89, 5.216, 13.598], [6.47, 7.444, 15.532], [1.1, 8.758, 13.989], [2.074, 3.085, 15.821], [7.874, 8.29, 16.349], [3.361, 7.446, 15.385]]}, "run_times": ["melt and quench of 2 cells with the learned potential PET-MAD, 64 runs (165 atoms): 2,443 to 5,454 s each on 4 vCPUs (AMD EPYC, Intel Xeon).", "r²SCAN relaxation, 128 runs (165 atoms): 82 to 1,142 s each on 16 vCPUs (AMD EPYC, Intel Xeon).", "HSE06 single point, 4 runs (165 atoms): 401 to 666 s each on 16 vCPUs (AMD EPYC)."]}